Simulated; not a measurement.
{"formula": "NiRh6Ir5", "space_group": "Cmmm", "property": "optical response and colour of a metal", "method": {"name": "r²SCAN", "program": "dft", "known_error": "In our tests on 21 metals, its reflectance near 633 nm missed the measured one by 4 percentage points in the median, but by 19 to 28 in copper, TiN and AuAl₂, and in an earlier test by 38 in VN."}, "notes": ["The spectrum is that of independent particles, without local fields or spin–orbit coupling. The free electrons' damping isn't calculated, but taken as 0.1 eV. The transitions between bands are smeared by 0.1 eV, and their lifetimes, which would smooth peaks and dips, are left out.", "A reflectance is a flat surface's at normal incidence, and the colour is that of its mirror reflection in daylight. They and ε are means over polarisations. The film is free-standing and has that mean ε, and the sunlight is AM1.5G. The sphere is far smaller than the wavelength, and a value for a range is a mean over photon energy.", "The lowest plasmon is taken as the first energy at which ε₁ rises through zero with an ε₂ under 2, or under 5 if that zero is sharp."], "caution": "The crystal's structure or ground state is in some doubt; see the notes after the results.", "structure": {"cell": {"a": 3.795, "b": 11.385, "c": 7.603}, "sites": [["Ni", "2a", 0, 0, 0], ["Rh", "4l", 0, 0.5, 0.2502], ["Rh", "8n", 0, 0.1653, 0.248], ["Ir", "2d", 0, 0, 0.5], ["Ir", "4i", 0, 0.3326, 0], ["Ir", "4j", 0, 0.3317, 0.5]], "relaxed_in": "r²SCAN", "starting_structure": "a calculated one from the Alexandria database"}, "values": {"unscreened_plasma_energy_of_free_electrons_eV": 5.91, "polarisation_of_plasmon_and_onset": "none, as they are those of the mean ε", "lowest_plasmon_eV": null, "interband_onset_eV": null, "reflectance_percent": {"450 nm": 76, "550 nm": 79, "633 nm": 80, "650 nm": 80}, "permittivity_at_633_nm": {"ε1": -33, "ε2": 37}, "interband_ε2": {"0.5 eV": 306, "0.75 eV": 127, "1 eV": 74, "1.25 eV": 55, "1.5 eV": 48, "2 eV": 35, "3 eV": 17, "5 eV": 4.5}, "plasmonic_quality_−ε1/ε2_at_633_nm": 0.89, "colour_CIELAB": {"L*": 91, "a*": -1, "b*": 2, "C*": 2}, "sunlight_absorbed_by_an_opaque_piece_percent": 18, "daylight_through_a_10_nm_film_percent": 9, "width_of_hyperbolic_range_eV": 0.0, "absorption_of_a_small_sphere_in_water_um2_per_um3": {"400 to 700 nm": 6.6, "700 to 1350 nm": 1.6}, "mean_interband_ε2_from_800_to_2500_nm": 100}, "ground_state": {"method": "r²SCAN", "program": "dft", "energy_above_hull_meV_per_atom": 23, "magnetic_order": "none", "kind_of_order_is_decided_in_this_method": false}, "notes_on_the_results": {"notes": ["The free electrons' plasma energy is 5.91 eV (5.9 along a, 5.9 along b and 6.0 along c). The mean ε₁ first rises through zero at 8.97 eV, but with an ε₂ of 2.2 that is too damped to count as a plasmon. With such a loss a zero counts only if its width is under a fifth of its energy, and this one's width is 2.86 eV. The mean ε has no plasmon up to 24 eV.", "The mean ε₂ of the transitions between bands is already over 1 at 0.3 eV, the lowest energy that is looked at, so no onset is given.", "The absorption of a small sphere of it in water has no strong, clear peak between 0.5 and 5 eV, but rises to 72 μm² per μm³ by 5 eV. The sphere's plasmon needs ε₁ near −3.5 and a small ε₂.", "The remaining notes are on the crystal's structure and ground state.", "The magnetic order is undecided, since the lowest states are too close to rank with confidence."]}, "run_times": {"this_property": ["r²SCAN single point with independent-particle optics (12 atoms, 400 k-points, 218 bands, k·p interpolation between the k-points): 7.8 min on 4 vCPUs (Intel Xeon)."]}}